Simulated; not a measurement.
{"formula": "CeAg3Te3", "space_group": "R-3", "property": "magnetic ground state among collinear orders", "method": {"name": "r²SCAN+rVV10", "program": "dft", "known_error": "On compounds of Ce, Yb and the actinides in our tests, it told rightly whether a magnet has a net moment or is an antiferromagnet in 29 of 41, and gave moments to 30 of 43 that have no magnetic order. Its competing phases and elements may have used any of our builds. Put on one zero, their energies agreed within 0.13 meV per atom in nine of ten, but about one magnetic run in fifty ended in another state."}, "notes": ["The moments are spins alone, and a site's is that within a sphere whose radius is about 0.4 of its atom's shortest bond.", "r²SCAN leaves the 4f electron of trivalent Ce at the Fermi level, which can make an insulator a metal. A partly filled 4f shell has several states in r²SCAN, and a calculation can end in one that is up to 0.1 eV per atom above the lowest.", "The ground state leaves out spin–orbit coupling, which may narrow its gap.", "The moment on Ce is the spin alone, without the orbital moment, which opposes the spin and is usually larger."], "caution": "Some of these results are doubtful; see the notes after them.", "structure": {"cell": {"a": 7.859, "c": 22.167}, "sites": [["Ag", "18f", 0.0026, 0.3617, 0.1277], ["Ce", "6c", 0, 0, 0.3337], ["Te", "18f", 0.0017, 0.3162, 0.923]], "relaxed_in": "r²SCAN+rVV10", "starting_structure": "a calculated one from the Alexandria database"}, "values": {"magnetic_order": "ferromagnetic", "kind_of_order_is_decided_in_this_method": false, "net_moment_μB_per_formula_unit": 1.0, "magnetisation_T": 0.059, "site_moments_μB": {"Ce": 1.05}, "list_of_orders": [{"order": "spins opposed in all of the Ce–Ce pairs at 4.54 Å and all at 7.37 Å", "energy_meV_per_magnetic_atom": -262}, {"order": "spins opposed in 2/3 of the Ce–Ce pairs at 4.54 Å and none at 7.37 Å", "energy_meV_per_magnetic_atom": -261}, {"order": "spins opposed in 2/3 of the Ce–Ce pairs at 4.54 Å and all at 7.37 Å", "energy_meV_per_magnetic_atom": -260}, {"order": "spins opposed in 1/3 of the Ce–Ce pairs at 4.54 Å and none at 7.37 Å", "energy_meV_per_magnetic_atom": -260}, {"order": "parallel spins", "energy_meV_per_magnetic_atom": 0}]}, "ground_state": {"method": "r²SCAN+rVV10", "program": "dft", "energy_above_hull_meV_per_atom": 12}, "notes_on_the_results": {"notes": ["By their coarse meshes of k-points, the list's energies can be several meV off.", "The magnetic order is undecided, since the states that were compared may fill their orbitals differently. The values are for the one that ends lowest.", "This is the lowest state found from nine collinear starts. The list's distances and energies, per Ce, are from rougher runs with fewer k-points, on the structure relaxed from parallel spins. With the full k-points, the best other state lies 153 meV per Ce higher. Relaxing the crystal in its magnetic order failed or led to another order, so its structure is not its own minimum. The list leaves out further states, from −260 up. In the list, the state at 0 is a metal.", "In our runs on such 4f spins, the parallel order and the best opposed one mostly lie within a few meV, so a difference this large probably comes from another filling of the 4f orbitals. So the order is in doubt.", "The list's differences are far larger than the final runs', so its states probably have other fillings of the orbitals, and those differences aren't couplings of the spins.", "Its bands and formation energy have no values with spin–orbit coupling, since the further runs for that didn't find the crystal's gap again, even without the coupling.", "The sizes of their spin moments in μB with the coupling, and in brackets without it, are: Ce 1.04 (1.05), net 0.99 (1.00) per formula unit.", "Beside the open 4f shell of trivalent Ce, the gap in r²SCAN+rVV10 usually opens at the 4f levels, and one of this size was typically a third of HSE06's in our tests."]}}